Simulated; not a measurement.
{"material": "amorphous Y₉₄Si₆ oxide", "family": "amorphous high-κ oxides", "design": {"base": "Y", "second": "Si", "second_percent": 6, "third": null, "third_percent": 0, "fourth": null, "fourth_percent": 0, "nitrogen": 0}, "nominal_atomic_percent": {"O": 60.47, "Si": 2.37, "Y": 37.15}, "method": "The learned potential PET-MAD-S 1.6 cooled 6 melts of about 100 atoms (starting temperature 3700 to 4100 K) at 83 to 730 K/ps, with its pressure corrected to DFT's, to 45% of their starting temperature, and then to 300 K in a few ps. r²SCAN+rVV10 then relaxed each glass's atoms and volume at 0 K. Springs kept the hot anions from pairing. So fast a quench leaves more disorder than a real glass has, and the composition may really crystallise or unmix. VASP then calculated the cells in r²SCAN+rVV10 at one k-point, without spin. A cell counts as relaxed if no force is over 0.15 eV/Å. A learned potential proposes how the ions follow a strain or a field, and directions in which it slides are pinned. That can leave one cell's modulus a fifth too high. The moduli are Voigt's averages, an upper bound. Neighbours are counted within 1.32 times the cation's usual distance to its three nearest anions, and their means are over the cations. The mean bond length averages each kind of bond's median. The formation energy is from the elements' crystals and molecules, whose runs had their own cutoff and k-meshes, with no correction. The electrons' responses are plain r²SCAN's. The spectrum is of independent electrons on a finer mesh, with the empty bands raised by HSE06's shift. Tauc's line is fitted where α is 30,000 to 200,000 per cm, and no gap is given where it ends well below the cells' lowest transitions. The index is at 633 nm, from ε∞ in a finite field, with that spectrum's dispersion.", "check_against_measurements": {"summary": "Against measurements on dense films and bulk glasses of oxides and oxynitrides, this method's mean error, and its root-mean-square error in a change, were: density 1% low and 5% (45 cases); Young's modulus 18% low and 21% (29 cases); index 1% high and 3% (34 cases); dielectric constant κ 3% low and 37% (76 cases); Tauc gap 13% low and 23% (31 cases, and 1 with no value). Over amorphous materials of all sorts, they were 1% high and 2% for 50 bond lengths, and 1% high and 13% for 53 coordination numbers. No formation energy or thermal conductivity was compared.", "properties": {"density": {"bar": "met", "least_change_taken_as_resolved": "12%"}, "Young's modulus": {"bar": "missed, with an error in a change of 21% (23% among films), against a bar of 11% and 64% for predicting no change", "least_change_taken_as_resolved": "26%"}, "refractive index": {"bar": "missed, with an error in a change of 4.1% among films, against a bar of 3.5% and 19% for predicting no change", "least_change_taken_as_resolved": "7%"}, "dielectric constant κ": {"bar": "missed, with an error in a change of 37% (45% among films), against a bar of 15% and 90% for predicting no change", "least_change_taken_as_resolved": "57%"}, "Tauc gap": {"bar": "missed, with an error in a change of 23%, against a bar of 9% and 39% for predicting no change", "least_change_taken_as_resolved": "26%"}, "mean bond length": {"bar": "missed, with an error in a change of 2.7% among films, against a bar of 2% and 22% for predicting no change", "least_change_taken_as_resolved": "4%"}, "mean coordination number": {"bar": "missed, with an error in a change of 13% (15% among films), against a bar of 10% and 69% for predicting no change", "least_change_taken_as_resolved": "17%"}}}, "density_g_per_cm3": {"mean": 5.002, "standard_error": 0.011, "cells": 6}, "youngs_modulus_gpa": {"mean": 112.07, "standard_error": 4.164, "cells": 6}, "refractive_index": {"mean": 1.966, "standard_error": 0.002, "cells": 4}, "static_dielectric_constant": {"mean": 17.5, "standard_error": 0.985, "cells": 4}, "tauc_gap_ev": {"mean": 5.186, "standard_error": 0.049, "cells": 4}, "mean_coordination": {"mean": 5.992, "standard_error": 0.034, "cells": 6}, "mean_bond_length_angstrom": {"mean": 2.26, "standard_error": 0.003, "cells": 6}, "formation_energy_ev_per_atom": {"mean": -3.768, "standard_error": 0.011, "cells": 6}, "reuss_lower_bound_on_youngs_modulus_gpa": 102.837, "neighbours": {"O": {"Si": {"number": 0.154, "median_distance_angstrom": 1.636}, "Y": {"number": 3.764, "median_distance_angstrom": 2.286}}, "Si": {"O": {"number": 4.0, "median_distance_angstrom": 1.636}}, "Y": {"O": {"number": 6.116, "median_distance_angstrom": 2.286}}}, "spectrum": {"note": "Near and below the gap it includes the defect states that so fast a quench leaves.", "photon_energy_ev": [4.2, 4.7, 5.2, 5.7, 6.2, 6.7, 7.2, 7.7, 8.2], "epsilon_2": [0.0, 0.001, 0.054, 0.241, 0.728, 1.559, 2.681, 3.616, 4.299]}, "notes_on_the_results": {"remarks": ["2 of the 6 melts showed Bragg peaks at first, and ended amorphous only when cooled again, faster.", "HSE06's highest filled and lowest empty levels at Γ, which may be a defect's, lie 5.03, 5.23, 5.14, 4.61 eV apart in the cells. It puts the six levels on each side of the gap 1.07 eV further apart, on average, than r²SCAN does.", "Tauc's line is fitted to the cells' mean r²SCAN spectrum of independent electrons, raised by that much, where α is 30,000 to 200,000 cm⁻¹. α first reaches 10,000 cm⁻¹ at 5.40 eV and 100,000 cm⁻¹ at 6.25 eV.", "The cells' own indices are 1.962, 1.972, 1.967, 1.964, and those cells' mean density is 5.006 g/cm³."]}, "run_times": ["melt and quench on the learned potential PET-MAD-S 1.6 (with VASP's single points, to correct its pressure), 6 runs (99 to 101 atoms): 7,569 to 15,747 s each on 4 vCPUs (AMD EPYC).", "r²SCAN+rVV10 relaxation in VASP, 6 runs (99 to 101 atoms): 358 to 2,128 s each on 16 vCPUs (AMD EPYC, Intel Xeon).", "r²SCAN response to a field in VASP, 4 runs (99 to 101 atoms): 1,341 to 5,325 s each on 16 vCPUs (AMD EPYC, Intel Xeon).", "r²SCAN+rVV10 force constants in VASP, 4 runs (99 to 101 atoms): 892 to 1,316 s each on 16 vCPUs (AMD EPYC).", "r²SCAN+rVV10 elastic constants in VASP, 6 runs (99 to 101 atoms): 1,016 to 1,541 s each on 16 vCPUs (AMD EPYC, Intel Xeon).", "HSE06 levels in VASP, 4 runs (99 to 101 atoms): 350 to 491 s each on 16 vCPUs (AMD EPYC, Intel Xeon).", "r²SCAN optical spectrum in VASP, 4 runs (99 to 101 atoms): 808 to 1,700 s each on 16 vCPUs (AMD EPYC)."]}